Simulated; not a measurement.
{"formula": "KNaGeO3", "space_group": "Pna2_1", "property": "relaxed structure and formation energy", "method": {"name": "r²SCAN", "program": "dft", "known_error": "On oxides and halides in our tests, it missed measured formation enthalpies by 0.07 eV per atom and volumes by 1% on average. Its competing phases and elements may have used any of our builds. Put on one zero, their energies agreed within 0.13 meV per atom in nine of ten, but about one magnetic run in fifty ended in another state."}, "notes": ["A learned potential took the relaxation's first steps, and DFT finished it. No distortion of lower symmetry was looked for, except any that an order of spins or orbitals brings, so the crystal may be unstable against one.", "The hull is built from a list of measured and predicted phases of these elements, in the same method. Most of those were relaxed by a learned potential and then loosely by DFT, which in a few left the potential's cell as it was.", "A label such as O1 counts that element's sites, in the structure's order.", "The formation energy is relative to bcc K, bcc Na, diamond Ge and O₂ molecules.", "Our list of phases has no other structure of this formula, so none was compared.", "The gap in r²SCAN is typically 20 to 30% too narrow, by our tests."], "values": {"formation_energy_eV_per_atom": -1.941, "energy_above_hull_meV_per_atom": 0, "cohesive_energy_eV_per_atom": 4.33, "band_gap_eV": 3.93, "gap_is_direct": true, "least_direct_gap_eV": 3.93, "density_g_per_cm3": 3.47, "volume_Å3_per_atom": 14.56, "magnetic_order": "none", "dimensions_of_bonding": 3, "is_polar": true, "nearest_neighbours_Å": {"Ge–O": 1.71, "Na–O": 2.24, "K–O": 2.79}, "neighbours": {"K": "8 O at 2.79 to 3.17 Å [distorted KO₈ cube; 2 more O at 3.67 to 3.68 Å]", "Na": "5 O at 2.24 to 2.53 Å [distorted NaO₅ trigonal bipyramid]", "Ge": "4 O at 1.71 to 1.82 Å [GeO₄ tetrahedron, angles 98 to 119°]", "O1": "2 Ge at 1.81 and 1.82 Å (121° apart), 1 Na at 2.39 Å and 2 K at 2.88 and 3.04 Å", "O2": "1 Ge at 1.71 Å, 1 Na at 2.24 Å and 4 K at 2.79 to 3.17 Å", "O3": "1 Ge at 1.73 Å, 3 Na (1 at 2.35, 1 at 2.36 and 1 at 2.53 Å) and 2 K at 2.84 and 2.86 Å"}, "shortest_distances_of_other_pairs_Å": {"Na–Ge": 3.12, "Ge–Ge": 3.16, "K–Na": 3.26, "K–Ge": 3.36, "Na–Na": 3.4, "K–K": 3.46}, "lowest_mixture_of_other_formulas": [{"formula": "K2GeO3", "space_group": "Cmce", "share_of_atoms": 0.5, "formation_energy_eV_per_atom": -1.932, "structure_is_by_analogy": true}, {"formula": "Na2GeO3", "space_group": "Cmc2_1", "share_of_atoms": 0.5, "formation_energy_eV_per_atom": -1.948, "structure_is_from": "the Materials Project"}], "energy_above_that_mixture_meV_per_atom": 0}, "structure": {"cell": {"a": 6.89, "b": 10.643, "c": 4.765}, "sites": [["K", "4a", 0.1153, 0.2351, 0], ["Na", "4a", 0.1221, 0.9175, 0.0165], ["Ge", "4a", 0.1296, 0.5501, 0.9772], ["O", "4a", 0.0839, 0.531, 0.6031], ["O", "4a", 0.1341, 0.7078, 0.0444], ["O", "4a", 0.1633, 0.9614, 0.5352]], "relaxed_in": "r²SCAN", "before_relaxation": {"source": "a calculated one from the Materials Project", "space_group": "Pna2_1", "cell": {"a": 6.982, "b": 10.81, "c": 4.872}, "sites": [["K", "4a", 0.1147, 0.2349, 0], ["Na", "4a", 0.1223, 0.9156, 0.0164], ["Ge", "4a", 0.1305, 0.549, 0.9809], ["O", "4a", 0.0838, 0.5305, 0.6094], ["O", "4a", 0.1381, 0.7058, 0.0479], ["O", "4a", 0.1632, 0.9599, 0.5371]]}}, "notes_on_the_results": {"notes": ["Through its 5 O, Na shares edges with 2 Na and 1 Ge, and corners with 2 Na (Na–O–Na 154°) and 4 Ge. Through its 4 O, Ge shares an edge with 1 Na, and corners with 4 Na and 2 Ge (Ge–O–Ge 121°). That count leaves out K.", "The relaxed crystal is itself among the listed phases, one from the Materials Project, and the Materials Project or the COD lists a sample in its space group.", "No moments survive from a start with parallel spins.", "The band gap is direct, at Γ."]}, "run_times": {"relaxation_and_ground_state": ["r²SCAN single point (24 atoms, 36 k-points, spin-polarised): 38 s on 4 vCPUs (AMD EPYC).", "r²SCAN single point (24 atoms, 120 k-points): 18 s on 16 vCPUs (AMD EPYC).", "r²SCAN relaxation (24 atoms, 36 k-points, 5 steps): 12 s on 16 vCPUs (AMD EPYC).", "r²SCAN single point with band energies (24 atoms, 36 k-points, bands at 67 k-points): 20 s on 16 vCPUs (AMD EPYC).", "r²SCAN single point with band energies (24 atoms, 36 k-points, bands at 5 k-points): 25 s on 4 vCPUs (AMD EPYC).", "Together these used 18 vCPU-minutes."]}}